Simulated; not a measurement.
{"material": "amorphous SiO₂/largely crystalline HfO₂ with an oxide layer of 50% Gd and 50% Yb", "family": "dipole layers between amorphous silica and largely crystalline hafnia", "design": {"dopant": "Gd", "codopant": "Yb", "share": 50}, "added_cations_1e14_per_cm2": {"Gd": 3.63, "Yb": 3.63}, "method": "Learned potentials made this structure. NEP89 quenched the two films, and PET-MAD relaxed them, and then, with every mass set to 25 u, melted the middle of the stack at 5000 K, held it at 3200 K for 4.5 ps, cooled it to 1400 K in 9 ps and then to 100 K, and relaxed it. r²SCAN in VASP at 420 eV (PAW, Γ point, dipole correction) then relaxed it for up to 12 steps, towards 0.12 eV/Å. Atoms tagged 0 stayed where the potentials put them, and those tagged 2 moved as one body. A threshold shift is the vacuum step of a blank, which is the same stack with a layer of HfO₂, less this stack's. The learned potential is poor for open 4f shells, so it melted Y in place of Gd, and only the DFT relaxation tells the two apart. There Gd is trivalent, with its 4f electrons held in the core, so their levels are left out of the gap. The learned potential is poor for open 4f shells, so it melted Lu in place of Yb, and only the DFT relaxation tells the two apart. There Yb is trivalent, with its 4f electrons held in the core, so their levels are left out of the gap. Our DFT code has no PAW file of Eu, Gd or Yb with 4f in the core, so VASP calculated these cells. The undoped ones are our DFT code's.", "check_against_measurements": "This method missed its check: for six elements, differences between mean shifts were 0.32 V off, where 0.25 was allowed and predicting no change gives 0.44. That supports a large change's direction, and not its size. The other quantities are unchecked. Measured with Gd alone, in other stacks: about −0.35 V from a cap of unknown dose, though +0.11 V without the gate's silicon overlayer (Caraveo-Frescas et al., Applied Physics Letters, 2012). No measured shift was compared for Yb.", "limits": "There is no silicon channel, gate metal or fixed charge, and the layer was put at the interface by hand. The potentials have no explicit long-range electrostatics. PET-MAD's energies favour large dipoles more than r²SCAN's do, so it probably exaggerates differences between layers. The slab's free faces can set its gap. The melt's height is fixed by an assumed volume for each oxide, which the added thickness mostly repeats.", "note": "This is one small glass. Its step scatters from glass to glass by 0.6 to 1.2 V, depending on the layer, so only the mean of many is a prediction. A state's shares are of its weight inside VASP's PAW spheres, and another division would give other shares.", "zero_of_the_shifts": "The blank only adds HfO₂ to HfO₂, which should shift nothing, yet its vacuum step lies 0.26 ± 0.05 V from that of the stack with no layer, for an unknown cause. So the zero of these shifts is unsure by about that much, and those from the blank were mostly more negative than the measured ones.", "threshold_shift_of_all_cells_V": {"mean": -0.424, "standard_error": 0.083, "cells": 128, "mean_from_the_stack_with_no_layer": -0.159}, "r2SCAN": {"vacuum_step_hafnia_less_silica_eV": -0.342, "slab_gap_eV": 4.053, "highest_filled_state_shares": {"Si": 0.0, "O": 0.9, "Hf": 0.09, "Gd": 0.0, "Yb": 0.01}, "lowest_empty_state_shares": {"Si": 0.34, "O": 0.5, "Hf": 0.05, "Gd": 0.07, "Yb": 0.05}, "threshold_shift_V": -1.442, "largest_force_left_eV_per_angstrom": 0.072, "dopants": {"Gd": {"effective_coordination_number": 4.78, "oxygen_bond_angstrom": 2.269, "share_of_its_oxygens_on_Si": 0.47, "share_of_its_oxygens_on_Hf": 0.68}, "Yb": {"effective_coordination_number": 5.21, "oxygen_bond_angstrom": 2.192, "share_of_its_oxygens_on_Si": 0.29, "share_of_its_oxygens_on_Hf": 0.71}}, "Si_O_Si_bridges": 41, "oxygens_on_one_Si": 14, "O_O_bonds": 0}, "structure_from_the_learned_potentials": {"cell_angstrom": [10.5, 10.5, 29.0], "elements": "Si Si Si O O Si O Si O O O O O Si O Si O Si O O O Si O O Si O O O O O Si Si Si O Si Si O Si O O O O Si O Si O O O O O Si Si O O O Si Si O O O Si O O Si O O O O O O O O O O Hf O Hf Hf Hf O O Hf O O O O O O Hf Hf O Hf Hf O O Hf Hf O O Hf Hf Hf O O O Hf O Hf O Hf Hf O O O O O Hf O O Hf O O O O O O O O O O Hf O O O O O Hf O O Hf O O O Hf Gd Yb O O Gd O O O O Yb O Gd Yb Yb O O O O Gd O", "tags": "01111111100001010101110111110010001100111110011111000000000100001001011121112222112112211221212212122121211122121112112211112121121122212122222111111111111111111111", "positions_angstrom": [[6.223, 4.49, 6.485], [5.89, 4.346, 9.542], [8.254, 2.754, 10.768], [4.631, 2.524, 12.411], [8.712, 9.906, 12.214], [2.732, 4.782, 10.164], [1.311, 4.616, 9.314], [9.172, 8.316, 12.2], [9.527, 7.882, 13.712], [4.187, 0.811, 5.834], [7.568, 8.087, 5.936], [6.368, 3.982, 8.013], [7.666, 4.291, 5.737], [4.24, 3.377, 15.388], [9.73, 7.758, 7.417], [4.836, 0.958, 11.966], [4.166, 2.169, 8.029], [7.546, 0.092, 11.307], [9.373, 4.705, 7.672], [8.647, 2.662, 12.353], [4.122, 10.38, 12.851], [3.506, 7.52, 11.494], [4.89, 8.663, 6.29], [10.267, 7.127, 17.701], [9.966, 4.144, 15.064], [6.44, 5.74, 10.178], [7.96, 7.487, 11.503], [6.653, 9.561, 10.458], [3.679, 10.112, 8.128], [10.27, 10.38, 7.145], [6.921, 9.451, 8.857], [9.988, 9.17, 8.159], [6.169, 7.696, 6.745], [6.127, 0.39, 8.31], [6.511, 6.676, 11.508], [3.163, 3.156, 12.778], [9.416, 6.224, 5.388], [9.2, 7.764, 5.882], [9.476, 3.464, 9.95], [2.485, 3.989, 11.57], [3.001, 7.309, 12.99], [0.131, 8.177, 11.381], [1.206, 9.222, 10.443], [8.571, 9.499, 8.836], [10.389, 3.931, 8.684], [5.141, 7.562, 11.451], [8.252, 1.176, 10.347], [6.75, 3.274, 10.45], [2.921, 6.334, 10.515], [0.724, 0.112, 14.274], [9.216, 4.729, 6.041], [3.746, 9.859, 6.508], [6.428, 7.874, 8.369], [5.076, 3.48, 5.88], [2.205, 9.547, 5.967], [0.645, 10.102, 5.812], [0.906, 2.618, 6.142], [0.977, 9.071, 8.779], [0.717, 1.18, 5.34], [4.239, 4.309, 9.639], [3.995, 2.358, 6.408], [5.842, 6.102, 6.447], [2.51, 2.918, 6.016], [4.596, 0.791, 8.791], [4.512, 0.914, 10.379], [0.59, 2.769, 7.762], [10.373, 3.712, 5.465], [2.719, 8.795, 10.818], [10.183, 8.895, 5.116], [6.594, 5.852, 12.903], [6.491, 0.828, 12.323], [3.385, 4.023, 14.129], [9.604, 4.654, 22.061], [8.435, 1.062, 15.6], [6.661, 5.597, 14.846], [5.82, 3.723, 15.008], [0.855, 0.519, 22.354], [6.104, 8.428, 23.451], [2.6, 3.181, 23.453], [6.104, 9.901, 22.062], [0.808, 0.703, 20.175], [10.007, 2.263, 19.818], [6.103, 1.929, 21.869], [2.293, 8.787, 18.384], [7.552, 0.283, 20.174], [4.352, 1.884, 23.826], [0.854, 1.889, 23.826], [4.842, 0.53, 19.903], [6.256, 2.026, 19.72], [9.603, 3.183, 23.454], [2.605, 9.904, 22.068], [9.429, 7.411, 19.622], [6.1, 3.18, 23.453], [0.888, 6.52, 20.098], [0.854, 7.137, 23.827], [9.607, 8.432, 23.455], [6.035, 9.172, 20.02], [2.604, 1.932, 21.868], [3.806, 9.532, 16.019], [4.353, 0.518, 22.353], [4.351, 5.766, 22.347], [6.514, 7.478, 17.307], [6.107, 7.178, 21.864], [2.507, 5.964, 18.053], [7.849, 1.885, 23.825], [0.86, 10.151, 18.437], [9.12, 5.436, 19.098], [0.021, 1.067, 15.907], [7.854, 7.135, 23.82], [0.853, 5.771, 22.351], [9.653, 7.875, 15.962], [0.85, 4.332, 23.88], [8.101, 2.978, 19.56], [0.776, 3.639, 19.425], [10.217, 9.695, 16.677], [4.352, 4.326, 23.875], [0.648, 5.287, 18.357], [1.787, 0.861, 16.98], [9.61, 1.934, 21.87], [2.604, 8.43, 23.453], [8.088, 6.386, 16.033], [4.916, 3.36, 19.299], [1.233, 7.562, 15.427], [9.814, 1.422, 17.985], [7.852, 4.327, 23.876], [7.404, 7.679, 19.311], [9.606, 9.904, 22.067], [7.864, 8.775, 16.444], [8.303, 4.03, 15.049], [6.103, 4.651, 22.061], [2.952, 7.352, 19.765], [5.991, 9.462, 18.009], [4.355, 7.133, 23.82], [2.602, 7.181, 21.867], [9.614, 7.183, 21.867], [0.088, 5.207, 14.082], [7.852, 5.766, 22.349], [4.264, 8.605, 20.477], [2.6, 4.654, 22.065], [7.853, 0.516, 22.354], [4.356, 9.574, 23.878], [7.852, 9.576, 23.879], [0.856, 9.58, 23.883], [4.481, 5.03, 18.391], [4.375, 0.501, 17.522], [2.923, 0.221, 14.518], [6.443, 1.577, 17.727], [4.142, 5.785, 20.259], [8.119, 4.159, 17.678], [0.818, 0.177, 10.937], [10.27, 4.338, 16.678], [10.467, 2.664, 14.62], [4.61, 7.222, 18.123], [3.187, 7.614, 16.47], [4.175, 1.754, 15.482], [0.209, 1.372, 12.586], [8.036, 0.03, 17.644], [1.035, 6.922, 13.497], [9.684, 9.286, 19.154], [3.804, 4.111, 16.716], [6.361, 5.339, 17.671], [5.382, 6.882, 15.607], [7.353, 2.214, 14.209], [2.212, 1.923, 13.095]]}, "structure_after_r2SCAN": {"cell_angstrom": [10.5, 10.5, 29.0], "elements": "Si Si Si O O Si O Si O O O O O Si O Si O Si O O O Si O O Si O O O O O Si Si Si O Si Si O Si O O O O Si O Si O O O O O Si Si O O O Si Si O O O Si O O Si O O O O O O O O O O Hf O Hf Hf Hf O O Hf O O O O O O Hf Hf O Hf Hf O O Hf Hf O O Hf Hf Hf O O O Hf O Hf O Hf Hf O O O O O Hf O O Hf O O O O O O O O O O Hf O O O O O Hf O O Hf O O O Hf Gd Yb O O Gd O O O O Yb O Gd Yb Yb O O O O Gd O", "tags": "01111111100001010101110111110010001100111110011111000000000100001001011121112222112112211221212212122121211122121112112211112121121122212122222111111111111111111111", "positions_angstrom": [[6.223, 4.49, 6.485], [5.816, 4.383, 9.504], [8.153, 2.81, 10.73], [4.508, 2.552, 12.4], [8.611, 9.954, 12.148], [2.701, 4.857, 10.079], [1.267, 4.661, 9.271], [9.045, 8.36, 12.123], [9.355, 7.915, 13.633], [4.187, 0.811, 5.834], [7.568, 8.087, 5.936], [6.368, 3.982, 8.013], [7.666, 4.291, 5.737], [3.975, 3.407, 15.339], [9.73, 7.758, 7.417], [4.702, 0.977, 11.956], [4.166, 2.169, 8.029], [7.434, 0.144, 11.269], [9.373, 4.705, 7.672], [8.46, 2.729, 12.32], [3.974, 10.41, 12.835], [3.413, 7.531, 11.432], [4.89, 8.663, 6.29], [9.959, 7.168, 17.554], [9.694, 4.186, 14.911], [6.335, 5.792, 10.11], [7.852, 7.51, 11.428], [6.596, 9.571, 10.427], [3.679, 10.112, 8.128], [10.27, 10.38, 7.145], [6.919, 9.451, 8.846], [9.988, 9.17, 8.159], [6.169, 7.696, 6.745], [6.127, 0.39, 8.31], [6.396, 6.716, 11.45], [3.023, 3.208, 12.704], [9.416, 6.224, 5.388], [9.2, 7.764, 5.882], [9.441, 3.46, 9.936], [2.46, 4.117, 11.502], [2.842, 7.17, 12.876], [0.019, 8.215, 11.326], [1.133, 9.259, 10.436], [8.571, 9.499, 8.836], [10.389, 3.931, 8.684], [5.044, 7.626, 11.41], [8.15, 1.227, 10.311], [6.649, 3.32, 10.425], [2.912, 6.424, 10.319], [0.478, 0.176, 14.143], [9.216, 4.729, 6.041], [3.746, 9.859, 6.508], [6.428, 7.874, 8.369], [5.076, 3.48, 5.88], [2.205, 9.547, 5.967], [0.645, 10.102, 5.812], [0.906, 2.618, 6.142], [0.977, 9.071, 8.779], [0.717, 1.18, 5.34], [4.175, 4.334, 9.537], [3.995, 2.358, 6.408], [5.842, 6.102, 6.447], [2.51, 2.918, 6.016], [4.596, 0.791, 8.791], [4.447, 0.93, 10.363], [0.59, 2.769, 7.762], [10.373, 3.712, 5.465], [2.632, 8.85, 10.854], [10.183, 8.895, 5.116], [6.424, 5.86, 12.819], [6.354, 0.839, 12.276], [3.159, 4.068, 14.066], [9.238, 4.676, 21.864], [8.165, 1.114, 15.511], [6.383, 5.65, 14.764], [5.549, 3.788, 15.006], [0.489, 0.541, 22.157], [5.738, 8.45, 23.254], [2.234, 3.203, 23.256], [5.738, 9.923, 21.865], [0.457, 0.718, 20.005], [9.694, 2.289, 19.652], [5.737, 1.951, 21.671], [1.983, 8.839, 18.224], [7.201, 0.288, 19.989], [3.986, 1.906, 23.629], [0.488, 1.911, 23.629], [4.51, 0.572, 19.746], [5.946, 2.057, 19.562], [9.237, 3.205, 23.256], [2.239, 9.926, 21.871], [9.089, 7.439, 19.452], [5.734, 3.202, 23.256], [0.543, 6.563, 19.918], [0.488, 7.159, 23.63], [9.241, 8.454, 23.258], [5.68, 9.184, 19.856], [2.238, 1.954, 21.671], [3.518, 9.56, 15.864], [3.987, 0.539, 22.156], [3.985, 5.788, 22.15], [6.214, 7.55, 17.157], [5.741, 7.2, 21.667], [2.2, 6.013, 17.895], [7.483, 1.907, 23.628], [0.533, 10.168, 18.279], [8.781, 5.486, 18.908], [-0.271, 1.097, 15.786], [7.488, 7.156, 23.623], [0.487, 5.793, 22.154], [9.373, 7.919, 15.831], [0.484, 4.353, 23.683], [7.794, 2.971, 19.415], [0.41, 3.693, 19.239], [9.948, 9.723, 16.508], [3.986, 4.348, 23.677], [0.334, 5.347, 18.188], [1.493, 0.886, 16.842], [9.244, 1.956, 21.673], [2.238, 8.452, 23.256], [7.802, 6.461, 15.876], [4.719, 3.482, 19.172], [0.975, 7.55, 15.307], [9.518, 1.44, 17.831], [7.486, 4.349, 23.679], [7.07, 7.713, 19.149], [9.24, 9.926, 21.87], [7.587, 8.827, 16.322], [8.033, 4.078, 14.91], [5.737, 4.673, 21.864], [2.602, 7.399, 19.606], [5.675, 9.496, 17.855], [3.989, 7.154, 23.623], [2.236, 7.203, 21.669], [9.248, 7.205, 21.67], [-0.201, 5.21, 13.871], [7.486, 5.788, 22.152], [3.907, 8.65, 20.315], [2.234, 4.676, 21.868], [7.487, 0.538, 22.156], [3.99, 9.596, 23.681], [7.486, 9.598, 23.682], [0.49, 9.602, 23.686], [4.187, 5.105, 18.248], [4.021, 0.539, 17.422], [2.65, 0.276, 14.412], [6.124, 1.62, 17.579], [3.782, 5.836, 20.086], [7.783, 4.155, 17.512], [0.705, 0.221, 10.848], [9.989, 4.442, 16.512], [10.246, 2.705, 14.539], [4.317, 7.271, 17.984], [2.911, 7.654, 16.327], [3.911, 1.787, 15.354], [-0.009, 1.454, 12.464], [7.72, 0.067, 17.533], [0.842, 6.898, 13.391], [9.352, 9.309, 18.967], [3.467, 4.071, 16.674], [6.044, 5.415, 17.452], [5.093, 6.953, 15.455], [7.03, 2.249, 14.138], [2.046, 1.976, 12.933]]}, "run_times": ["melt and quench of 2 cells with the learned potential PET-MAD, 64 runs (164 atoms): 2,868 to 4,470 s each on 4 vCPUs (AMD EPYC, Intel Xeon).", "r²SCAN relaxation in VASP, 128 runs (164 atoms): 917 to 5,126 s each on 16 vCPUs (AMD EPYC, Intel Xeon).", "HSE06 single point in VASP, 4 runs (164 atoms): 1,371 to 2,022 s each on 16 vCPUs (AMD EPYC, Intel Xeon)."]}